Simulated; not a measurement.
{"formula": "Sc2PtSb", "space_group": "Amm2", "property": "Bader charges", "method": {"name": "r²SCAN, with Bader's analysis of the density", "program": "our DFT code", "known_error": "In our tests on over 100 crystals, our DFT code's and VASP's mean charges of an element differed by 0.01 e in the median, and by about 0.3 e at most, in perchlorates, where our DFT code's match a calculation with all the electrons."}, "notes": ["Sites are numbered by element in the order of the structure's list, and are given only where an element's atoms differ by 0.05 e or more.", "A Bader charge is not an oxidation state: in a salt it's usually smaller, and in an alloy it also counts how the atoms share the space.", "Our own script averages the atoms' charges, and gives any maximum of the density on a bond between two like atoms of a non-metal or metalloid to those atoms.", "Electrons between the atoms, as in an electride, count as an atom's unless the density has a maximum there.", "The values leave out spin–orbit coupling."], "structure": {"cell": {"a": 4.092, "b": 3.901, "c": 10.649}, "sites": [["Sc", "2a", 0, 0, 0], ["Sc", "2b", 0.5, 0, 0.2928], ["Pt", "2a", 0, 0, 0.7529], ["Sb", "2b", 0.5, 0, 0.5715]], "relaxed_in": "r²SCAN", "starting_structure": "a calculated one from the Alexandria database"}, "values": {"mean_charges_e": {"Sc": 1.63, "Pt": -1.92, "Sb": -1.33}, "charges_of_unlike_sites_e": {"Sc1": 1.58, "Sc2": 1.67}, "mean_basin_volumes_Å3": {"Sc": 11.6, "Pt": 30.6, "Sb": 31.2}}, "ground_state": {"method": "r²SCAN", "program": "our DFT code", "energy_above_hull_meV_per_atom": 83, "magnetic_order": "none"}, "run_times": {"this_property": ["Our DFT code, r²SCAN single point with Bader charges (4 atoms, 2,560 k-points): 63 s on 4 vCPUs (Intel Xeon)."]}}